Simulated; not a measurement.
{"formula": "Zn3As2", "space_group": "P4_2/nmc", "property": "relaxed structure and ground state", "method": {"name": "HSEsol", "program": "dft", "in_general": "The crystal is relaxed with density functional theory in a plane-wave PAW code, using HSEsol, a hybrid of PBEsol with a quarter of exact exchange at short range, with spin. DFT starts from a learned potential's guess (PET-MAD or PET-OMat) where that lies near the starting structure, and from the starting structure too where the guess goes far. A few collinear magnetic orders are tried wherever a moment survives, and the relaxation keeps the starting symmetry unless such an order lowers it. All this is at 0 K, for perfectly ordered crystals, without zero-point energy, spin–orbit coupling, a Hubbard U or long-range dispersion forces. Here r²SCAN relaxes each crystal first and searches its magnetic orders. HSEsol then relaxes it again on a coarser k-mesh, and its energy is corrected to the usual mesh by the change that r²SCAN shows between the two. In HSE06, where we tested it, that leaves an error of about 2 meV per atom in an insulator, and up to 20 in a metal. Where both functionals give a crystal no moments and a gap of over 0.15 eV, and r²SCAN shows that the coarser mesh displaces its structure, that is corrected in the same way.", "caveats": ["HSEsol keeps HSE06's screening length, which HSE06's authors chose partly by its agreement with 13 solids' measured band gaps, and this crystal may have been among them."]}, "values": {"volume_Å3_per_atom": 19.99, "density_g_per_cm3": 5.75, "formation_energy_eV_per_atom": -0.221, "band_gap_eV": 0.53, "least_direct_gap_eV": 0.53, "magnetic_order": "none"}, "structure": {"origin_choice": 2, "cell": {"a": 8.285, "c": 11.65}, "sites": [["Zn", "8g", 0.25, 0.029, 0.1351], ["Zn", "8g", 0.25, 0.5028, 0.3939], ["Zn", "8g", 0.25, 0.5276, 0.8611], ["As", "4c", 0.75, 0.25, 0.0016], ["As", "4d", 0.25, 0.25, 0.4954], ["As", "8f", 0.002, 0.998, 0.25]], "relaxed_in": "HSEsol", "starting_structure": "a calculated one from the Materials Project", "before_relaxation": {"space_group": "P4_2/nmc", "origin_choice": 2, "cell": {"a": 8.327, "c": 11.736}, "sites": [["Zn", "8g", 0.25, 0.0304, 0.1362], ["Zn", "8g", 0.25, 0.5032, 0.3962], ["Zn", "8g", 0.25, 0.528, 0.8601], ["As", "4c", 0.75, 0.25, 0.0033], ["As", "4d", 0.25, 0.25, 0.4963], ["As", "8f", 0.0023, 0.9977, 0.25]]}}, "notes_on_the_results": {"notes": ["Relaxed Zn₃As₂: space group P4_2/nmc, 40 atoms in the primitive cell, 19.99 Å³ per atom, 5.75 g/cm³", "Neighbours: Zn1 has 4 As (1 at 2.45, 2 at 2.47 and 1 at 2.81 Å) and 3 Zn (1 at 3.03 and 2 at 3.11 Å) [ZnAs₄ tetrahedron, uneven bonds, angles 103 to 116°]. Zn2 has 4 As (1 at 2.40, 1 at 2.41 and 2 at 2.65 Å) and 5 Zn (1 at 3.03, 2 at 3.11 and 2 at 3.13 Å) [ZnAs₄ tetrahedron, uneven bonds, angles 102 to 119°]. Zn3 has 4 As (1 at 2.44, 2 at 2.47 and 1 at 2.78 Å) and 3 Zn (2 at 3.13 and 1 at 3.23 Å) [ZnAs₄ tetrahedron, uneven bonds, angles 102 to 115°]. As1 has 6 Zn (2 at 2.40, 2 at 2.44 and 2 at 2.81 Å). As2 has 6 Zn (2 at 2.41, 2 at 2.45 and 2 at 2.78 Å). As3 has 6 Zn (4 at 2.47 and 2 at 2.65 Å).", "Formation energy: −0.221 eV per atom, from hcp Zn (space group P6_3/mmc) and black As (space group Cmce; HSEsol puts this form 19 meV per atom lower than grey As).", "Magnetism: no moments.", "r²SCAN had relaxed the crystal to 20.29 Å³ per atom.", "Band gap (HSEsol): 0.53 eV, direct, at Γ. On this structure r²SCAN's gap is 0.22 eV, and direct."]}, "run_times": {"this_calculation": ["The learned potential PET-MAD, first guess at the structure, which DFT may not use (40 atoms): 9 s on 4 vCPUs (AMD EPYC).", "r²SCAN single point, 4 runs (40 atoms): from 18 s (3×3×3 k-mesh, spin-polarised, light settings) to 39 s (18 k-points, spin-polarised) on 16 vCPUs (AMD EPYC), summing to 1.7 min.", "r²SCAN single point, 2 runs (40 atoms): 29 s (3×3×3 k-mesh, light settings) and 46 s (18 k-points) on 4 vCPUs (AMD EPYC).", "r²SCAN relaxation (40 atoms, 36 k-points, 4 steps): 53 s on 16 vCPUs (AMD EPYC).", "HSEsol relaxation (40 atoms, 18 k-points, 4 steps): 17 min on 32 vCPUs (Intel Xeon).", "r²SCAN single point with band energies, 4 runs (40 atoms, 36 k-points): from 14 s (bands at 1 k-point) to 64 s (bands at 42 k-points) on 16 vCPUs (AMD EPYC), summing to 2.0 min.", "HSEsol single point (40 atoms, 18 k-points): 3.6 min on 32 vCPUs (AMD EPYC).", "HSEsol single point with band energies (40 atoms, 18 k-points, bands at 5 k-points): 5.7 min on 32 vCPUs (AMD EPYC).", "Together these used 15 vCPU-hours."]}}